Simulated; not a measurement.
{"formula": "Ho2CuGe6", "space_group": "Amm2", "property": "surface energy and work function", "of": {"face": "(0 0 1)", "terminations": ["2 Ge, with 2 Ge at 2.46 Å and Cu at 3.74 Å beneath it as cut", "Ho, with Ge at 0.87 Å beneath it as cut"]}, "method": {"name": "r²SCAN on a slab", "program": "our DFT code", "known_error": "In our r²SCAN tests, work functions were 0.2 eV too low on average and up to 0.7 (37 faces of 16 crystals), and five elements' mean surface energies within 21% of measurement; compounds' are untested."}, "notes": ["The surface stress is rough: in our test on one face of a metal, it went from 0.8 to 1.9 N/m with the mesh and the thickness.", "The cut breaks 24.6 Ho–Ge (2.97 Å) bonds per nm², for the two new faces together.", "The slab's two sides differ, so its energy and stress are their means, and any pair of numbers is in the order of the terminations.", "The slab is bare and stoichiometric. A learned potential (PET-OMat) chose its cut and starting positions, from which r²SCAN relaxed it, with its middle held. A reconstruction may have been missed, and no other thickness was tried.", "The remaining notes are on the crystal's structure and ground state.", "Ho is calculated as trivalent, with its 4f electrons held in the core, so their moment and levels are left out. Its PAW file is pslibrary's, regenerated with an added f projector that was set by agreement with VASP."], "structure": {"cell": {"a": 4.061, "b": 3.996, "c": 21.221}, "sites": [["Ho", "2a", 0, 0, 0], ["Ho", "2a", 0, 0, 0.3343], ["Cu", "2b", 0.5, 0, 0.5553], ["Ge", "2a", 0, 0, 0.6152], ["Ge", "2a", 0, 0, 0.731], ["Ge", "2b", 0.5, 0, 0.1157], ["Ge", "2b", 0.5, 0, 0.232], ["Ge", "2b", 0.5, 0, 0.4469], ["Ge", "2b", 0.5, 0, 0.8753]], "relaxed_in": "r²SCAN", "starting_structure": "a calculated one from the Materials Project", "slab": {"atoms": 9, "thickness_A": 10.6, "surface_cell": {"a": 4.0, "b": 4.06, "gamma": 90.0}}}, "values": {"mean_surface_energy_J_per_m2": 1.13, "work_function_eV": [4.39, 2.53], "mean_tensile_surface_stress_averaged_over_directions_N_per_m": 0.5, "outer_atoms_move_out_from_slab_middle_A": [{"Ge": 0.05}, {"Ho": -0.3}]}, "ground_state": {"method": "r²SCAN", "program": "our DFT code", "energy_above_hull_meV_per_atom": 64, "magnetic_order_without_4f_moments": "none"}, "notes_on_the_results": {"notes": ["Another cut of this face gives 1.3 J/m², as the mean of its two sides."]}, "run_times": {"this_property": ["The learned potential PET-OMat, first guess at the structure, which DFT may not use (9 atoms): 6 s on 4 vCPUs (AMD EPYC).", "The learned potential PET-OMat, screening and relaxations of candidate slabs, 4 runs (at most 112 atoms): from 23 s (1 face) to 6.5 min (14 faces) on 16 vCPUs (AMD EPYC), summing to 9.1 min.", "Our DFT code, r²SCAN relaxation in a fixed cell, 5 runs (cell with vacuum): from 10 s (9 atoms, 90 k-points, 6 steps) to 3.8 min (54 atoms, 20 k-points, 7 steps) on 16 vCPUs, summing to 8.1 min.", "Our DFT code, r²SCAN single point, 7 runs: from 45 s (9 atoms, 1,344 k-points) to 4.2 min (54 atoms, 42 k-points, cell with vacuum) on 16 vCPUs (Intel Xeon), summing to 12 min.", "Our DFT code, r²SCAN single point, 2 runs (9 atoms, 196 k-points, cell with vacuum): 41 to 42 s each on 4 vCPUs (Intel Xeon).", "Together these used 8.0 vCPU-hours.", "These runs were for 5 cuts of its faces together."]}}